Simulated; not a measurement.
{"formula": "BiZn2VO6", "space_group": "P-1", "property": "point defect", "of": {"defect": "V vacancy"}, "method": {"name": "HSE06 supercell at one k-point, with the atoms held where r²SCAN left them after a search in PBEsol, and corrected for its size", "program": "VASP 6.6.1, with our DFT code for the band gap and the permittivities, and pydefect 0.10.1 for the correction"}, "notes": ["Charges from +3 to −5 were calculated, in a supercell of 80 atoms whose images lie 10.5 Å apart. There, at one mean-value k-point, away from Γ, VASP relaxed 76 defect structures with PBEsol, and then, with r²SCAN, the best at each charge that the defect held. A relaxation stops, often at its first step in the second functional, once it is predicted to gain under 4 meV more in the first or 8 meV in the second, and that gain is counted. One that runs out of steps may have up to 50 meV left. The size correction (after Kumagai and Oba) uses a static permittivity of 12.7 to 18.4 by axis.", "Only the nearest neighbours are listed, so longer bonds may be left out."], "caution": "Some of these results are doubtful; see the notes after them.", "structure": {"cell": {"a": 5.725, "b": 6.863, "c": 6.897, "alpha": 80.32, "beta": 79.11, "gamma": 80.56}, "sites": [["Bi", "2i", 0.2157, 0.2963, 0.2147], ["Zn", "2i", 0.2762, 0.9082, 0.5885], ["Zn", "2i", 0.2792, 0.3876, 0.6719], ["V", "2i", 0.2284, 0.8052, 0.1148], ["O", "2i", 0.009, 0.3131, 0.8941], ["O", "2i", 0.135, 0.6605, 0.6209], ["O", "2i", 0.1393, 0.9848, 0.279], ["O", "2i", 0.3373, 0.9058, 0.8823], ["O", "2i", 0.3581, 0.1904, 0.494], ["O", "2i", 0.4448, 0.6222, 0.1944]], "relaxed_in": "r²SCAN", "starting_structure": "a calculated one from the Materials Project"}, "values": {"host_band_gap_eV": 4.05, "stable_charges": null, "transition_levels": [{"charges": "+2/+1", "above_valence_band_eV": 0.49, "below_conduction_band_eV": 3.56}, {"charges": "+1/0", "above_valence_band_eV": 1.99, "below_conduction_band_eV": 2.05}, {"charges": "0/-1", "above_valence_band_eV": 2.0, "below_conduction_band_eV": 2.04}, {"charges": "-1/-2", "above_valence_band_eV": 2.17, "below_conduction_band_eV": 1.87}, {"charges": "-2/-5", "above_valence_band_eV": null, "below_conduction_band_eV": null}]}, "ground_state": {"method": "r²SCAN", "program": "our DFT code", "energy_above_hull_meV_per_atom": 3, "magnetic_order": "none"}, "notes_on_the_results": {"notes": ["VASP then ran HSE06 on ten of the defect's structures and on the perfect cell, with the atoms held. Those are the states that were stable in r²SCAN or might become so, and the hybrid hasn't tested any other charge. The valence-band top is the perfect cell's highest level, moved by r²SCAN's step from its k-point to the true top, and the gap of 4.0 eV is HSE06's by our DFT code. These values leave out spin–orbit coupling, which narrows the ground state's gap by 0.03 eV.", "The study in r²SCAN has these doubts. The closed shell at a charge of −3 came out unstable beside a stable open one, from whose structure it wasn't started. So a lower form or spin of it may have been missed, and its energy and levels aren't settled. That charge may be the lowest in mid-gap, so the energy there isn't settled. The hybrid ran only on its structures, so a level beside a charge of −3 isn't settled here either.", "As the Fermi level rises through the gap, the defect's charge seems to go from +2 to +1, then 0, then −1, then −2, then −5. (+2/+1) lies 0.49 eV above the valence-band top and 3.56 eV below the conduction-band bottom. (+1/0) lies 1.99 eV above the valence-band top and 2.05 eV below the conduction-band bottom. (0/−1) lies 2.00 eV above the valence-band top and 2.04 eV below the conduction-band bottom. (−1/−2) lies 2.17 eV above the valence-band top and 1.87 eV below the conduction-band bottom. (−2/−5) isn't settled, and came out 2.85 eV above the valence-band top and 1.20 eV below the conduction-band bottom. It takes more than one electron at once (negative U), and there the charge −3 lies 0.19 eV higher and −4 lies 0.11 eV higher.", "Counting from the valence-band top, the study from r²SCAN's energies, in the same gap, has (+3/+2) at 0.15 eV; (+2/+1) at 0.67 eV; (+1/0) at 1.55 eV; (0/−1) at 1.96 eV; (−1/−2) at 1.96 eV; (−2/−5) at 2.55 eV. Not all of that study's levels are settled.", "At a charge of −5, one O atom nearby moves 1.3 Å away from the site, and then has 1 V at 1.86 Å and 1 Zn at 2.11 Å. At a charge of −2, with one unpaired electron and 91% of the atoms' spin on two O, one O atom nearby moves 1.6 Å, and then has 1 O at 1.35 Å. At a charge of −1, one O atom nearby moves 1.7 Å, into the empty site, and then has 2 O at 1.44 to 1.50 Å. At a charge of 0, with one unpaired electron and 59% of the atoms' spin on two O, one O atom nearby moves 1.9 Å, into the empty site, and then has 2 O at 1.38 to 1.41 Å. At a charge of +1, one O atom nearby moves 1.6 Å, into the empty site, and then has 2 O at 1.41 to 1.47 Å, while one other O atom moves 1.5 Å towards the site, and 4 atoms have between them formed 3 O–O bonds of 1.41 to 1.47 Å.", "At a charge of +3, HSE06 leaves a force of 1.4 eV/Å, net of any in the perfect cell, on an atom of a localised state that misses being stable by 0.38 eV, so that state might gain up to some tenths of an eV by relaxing.", "At a charge of −3 or above, the vacancy's holes can bond the anions around it in many ways. So further starting structures brought those anions together, or moved one towards the empty site. The most promising new structures, if any, were also relaxed in r²SCAN, and count where it finds them clearly lower. A still lower one isn't ruled out. At a charge of −5 the correction for the cell's size is 3.3 eV. It takes the charge as a point, and hasn't been tested here at so high a charge, so what rests on that state is less sure than usual.", "The charges 0 and −1 are stable by 0.08 eV at most, which is within this method's error, so they may not all be stable. In such a compound of Bi and V, HSE06's gap may be too wide as well as too narrow, and the levels' depths err with it.", "The remaining notes are on the crystal's structure and ground state.", "Without spin–orbit coupling, a wide gap in r²SCAN of an oxide of Bi is typically within about 10% of the measured edge of absorption."], "on_the_method": {"known_error": "This sort of defect wasn't checked systematically, but donors' levels deeper than 0.1 eV were 0.3 eV from measured ones on average, and anion vacancies' 0.5 eV."}}, "run_times": {"this_property": ["Our DFT code, r²SCAN single point (20 atoms, 36 k-points): 10 s on 4 vCPUs (Intel Xeon Platinum 8488C).", "Our DFT code, HSE06 single point with band energies (20 atoms, 30 k-points, bands at 5 k-points): 3.4 min on 16 vCPUs (Intel Xeon).", "Our DFT code, r²SCAN single point with band energies (20 atoms, 80 k-points, bands at 4 k-points): 7 s on 16 vCPUs (Intel Xeon).", "Our DFT code, r²SCAN DFPT Γ-point phonons, permittivity and Born charges with their ground state (20 atoms, 36 k-points, further k-points of its own for the field's response): 37 s on 16 vCPUs (AMD EPYC).", "pydefect, finite-size charge corrections, 102 runs: 2 to 5 s each on 4 vCPUs, summing to 4.4 min.", "Its runs, timed or not, include those on the perfect crystal, and the semilocal search for the defect's structures."]}}